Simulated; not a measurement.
{"formula": "BaRuO3", "space_group": "P6_3/mmc", "property": "core-level shift in X-ray photoemission", "of": {"line": "Ru 3d", "reference": "ruthenium, in space group 194"}, "method": {"name": "r²SCAN without spin–orbit coupling, with a core electron lifted to the Fermi level on one atom in a supercell of 60 atoms, and the valence electrons relaxed (ΔSCF). Our own script subtracts the reference crystal's result", "program": "VASP 6.6.1", "known_error": "Our only tests on magnets were ten lines of Fe, Co, Ni, NiO, Co₃Sn₂S₂, CuBi₂O₄ and VN (to which r²SCAN gives moments), of which divalent Cu's lay 1.5 eV below the measured one, and the others from 0.7 below to 0.4 above, while in ionic oxides without moments most lines were about 1 eV too high."}, "notes": ["A positive shift is a higher binding energy than the reference's. The initial-state part is from the level's depth in the ground state, and the screening part is positive where the hole is screened less well than in the reference. Satellites, vibrations and surfaces are left out.", "The level's depth is from the crystal's own cell, and the screening part from two runs of the supercell with the same settings, with the hole and without. There the hole's atom is a species of its own, and the others may have softer PAW files.", "The reference was calculated at its measured structure.", "The remaining notes are on the crystal's structure and ground state.", "Without a U, r²SCAN can turn an insulating oxide or halide with moments into a metal.", "r²SCAN can give a metal moments that are too large, or that the real one lacks, and can choose the wrong order."], "caution": "Some of these results are doubtful; see the notes after them.", "values": {"binding_energy_from_the_fermi_level_eV": 280.78, "binding_energy_shift_eV": 0.78, "initial_state_part_eV": 1.21, "screening_part_eV": -0.43, "counted_from": "the Fermi level", "reference_counted_from": "the Fermi level"}, "structure": {"cell": {"a": 5.748, "c": 9.539}, "sites": [["Ba", "2a", 0, 0, 0], ["Ba", "2c", "1/3", "2/3", 0.25], ["Ru", "4f", "1/3", "2/3", 0.6152], ["O", "6g", 0.5, 0, 0], ["O", "6h", 0.821, 0.642, 0.25]], "relaxed_in": "r²SCAN", "starting_structure": "a calculated one from the Materials Project"}, "ground_state": {"method": "r²SCAN", "program": "our DFT code", "energy_above_hull_meV_per_atom": 0, "magnetic_order": "antiferromagnetic"}, "notes_on_the_results": {"notes": ["The spins were started in the crystal's antiferromagnetic order. The reference, ruthenium, is calculated with no moments allowed, so any shift includes what the moments themselves do. The calculated moment on Ru, if it is real, would split the line into a multiplet. That is left out, since the level is averaged over both spins, so a spectrum's tallest peak may lie elsewhere. The hole changes its atom's valence moment from 0.9 to 0.1 μB. A real line then has satellites, and this is the energy of its best screened part.", "A magnetic oxide or halide that has no gap here may be a false metal, whose orbitals can rearrange throughout the supercell once the hole lowers the symmetry, and so make the hole too cheap. A cell of 20 atoms gives the same cost within 0.1 eV, which shows no sign of such a rearrangement. It doesn't tell whether the real crystal has a gap.", "The remaining notes are on the crystal's structure and ground state.", "The Ru ions lie on a symmetry axis and, by a rough count from the net moment, may have their d level partly filled, and no run started from a Jahn–Teller distortion that alternates from ion to ion. So r²SCAN could have missed a gap that needs such a distortion, or an order of the orbitals or charges.", "The ground state leaves out spin–orbit coupling, which is strong on Ru, and can change or remove the moments, and with them the order and any gap."]}, "run_times": {"this_property": ["VASP, r²SCAN ground state with its core levels, 2 runs: 35 s (2 atoms, 9,216 k-points) and 11 min (20 atoms, 486 k-points, spin-polarised) on 16 vCPUs (AMD EPYC).", "VASP, r²SCAN ΔSCF core-level binding energy from a ground state and a core-hole run, 3 runs: from 5.0 min (20 atoms, 144 k-points, spin-polarised) to 21 min (60 atoms, 4×4×4 k-mesh, spin-polarised) on 16 vCPUs, summing to 33 min.", "Together these used 12 vCPU-hours.", "Its runs, timed or not, include those on its reference."]}}